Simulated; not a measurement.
{"material": "amorphous Al₀.₆Sc₀.₄O₁.₂₉N₀.₁₄ on GaN", "family": "amorphous insulators on GaN and silicon carbide", "design": {"channel": "GaN", "host": "Al", "guest": "Sc", "share": 0.4, "nitrogen": 0.1}, "what": "one cell of amorphous Al₀.₆Sc₀.₄O₁.₂₉N₀.₁₄", "formula": "Al29Sc20N7O63", "method": "Quenched from the melt with the learned potential PET-MAD, which also gave the vibrations, and relaxed with its cell in r²SCAN (our DFT code). The gap with vibrations is from one snapshot, so its difference from the gap at rest is noisy. A gap is at Γ. It passes over one filled level for every 20 anions, and up to as many empty ones that are spread over fewer than ten atoms. Our DFT code is version 0.2.0, and VASP is version 6.6.1, in our patched build r10. PET-MAD gives forces in two ways, as the gradient of its energy and by a quicker direct prediction, which needn't agree with it. This cell was quenched with the gradient, and the glasses in the method's own check against measurements with the direct forces. The optical permittivity is from r²SCAN in VASP.", "check_against_measurements": {"summary": "Barriers for holes were compared with 18 photoemission values from three groups, mostly of simple oxides on GaN. A change of insulator within one group's values was 0.63 eV off, against 1.03 eV for predicting no change, but among the metal oxides alone it was hardly better than predicting no change. Barriers for electrons failed the same check (1.6 eV off, no better than no change), and oxynitrides, the interface's own dipole and the other properties are unchecked.", "properties": {"barrier for holes": {"bar": "missed, with an error in a change of 0.63 eV, where 0.5 was allowed and predicting no change gives 1.03", "least_change_taken_as_resolved": "0.65 eV"}}, "failed": {"barrier for electrons": "an error in a change of 1.63 eV, against a bar of 0.50 and 1.60 for predicting no change"}}, "known_limit": "Against 12 measured cases on GaN and SiC, ten of this method's conduction edges were within about 0.8 eV, as often high as low. MgO's was about 3 eV too low, and that of an oxide of Al and Ti 1.5 eV too high. So a change in the barrier for electrons between insulators was no better than predicting none.", "caveats": ["By our own rule, a cell is partly crystallised if its cations' strongest Bragg peak is over half a perfect crystal's. Glassy ones have 0.15 to 0.4 of it, and some lie between.", "The hybrid's gaps of these glasses can miss those of real films by about 2 eV either way. Silica's is 9.9 eV against a measured 8.9 (Afanas'ev and Stesmans, 2000), and MgO's barriers on GaN are 2.3 eV for holes and 0.1 for electrons, against a measured 1.2 and 2.8 (Supardan and colleagues, 2019)."], "quench_ps": 13.8, "partly_crystallised": false, "density_g_cm3": 3.208, "optical_permittivity_zz": 3.425, "gap_ev": {"r2scan": 3.844, "hse06": 4.807, "dielectric_dependent_pbe0": 5.915, "dielectric_dependent_pbe0_with_vibrations": 5.883}, "cations": {"Al": {"anions_around": 4.241, "median_bond_angstrom": 1.795}, "Sc": {"anions_around": 5.6, "median_bond_angstrom": 2.111}}, "largest_force_left_ev_angstrom": 0.036, "structure_from_learned_potential": {"lattice_angstrom": [[11.309, 0.0, 0.0], [0.0, 11.309, 0.0], [0.0, 0.0, 11.309]], "sites_fractional": [["Al", 0.6333, 0.4606, 0.9591], ["N", 0.5041, 0.5524, 0.9027], ["Al", 0.8408, 0.602, 0.0683], ["O", 0.6867, 0.3014, 0.4599], ["O", 0.4595, 0.0376, 0.7697], ["O", 0.0268, 0.9443, 0.4724], ["O", 0.0364, 0.8502, 0.2027], ["Al", 0.7374, 0.1299, 0.0017], ["O", 0.8258, 0.3994, 0.687], ["Al", 0.3344, 0.0172, 0.1405], ["O", 0.9684, 0.5732, 0.9757], ["Sc", 0.0253, 0.265, 0.3478], ["O", 0.3219, 0.4331, 0.2005], ["N", 0.0689, 0.78, 0.7088], ["Sc", 0.6665, 0.8664, 0.4124], ["O", 0.0221, 0.2375, 0.7084], ["O", 0.5388, 0.3834, 0.0731], ["O", 0.9914, 0.6946, 0.3937], ["O", 0.5063, 0.728, 0.7383], ["O", 0.5026, 0.884, 0.5175], ["O", 0.8894, 0.0015, 0.6954], ["O", 0.5869, 0.1494, 0.9841], ["O", 0.9547, 0.304, 0.5074], ["O", 0.1379, 0.1866, 0.9073], ["O", 0.8839, 0.6027, 0.2233], ["Al", 0.4988, 0.7687, 0.1597], ["Sc", 0.0008, 0.6598, 0.5838], ["O", 0.8544, 0.3699, 0.3051], ["Al", 0.5135, 0.2264, 0.0999], ["Al", 0.4236, 0.5945, 0.7698], ["Sc", 0.8951, 0.8371, 0.7708], ["Sc", 0.2075, 0.3275, 0.8298], ["Sc", 0.6851, 0.3736, 0.2334], ["O", 0.3573, 0.4947, 0.6591], ["Sc", 0.2905, 0.0627, 0.8402], ["O", 0.8951, 0.3635, 0.8967], ["Al", 0.7716, 0.0776, 0.6296], ["Sc", 0.5315, 0.2023, 0.7989], ["O", 0.5767, 0.9856, 0.3148], ["O", 0.3924, 0.659, 0.1163], ["O", 0.7787, 0.0028, 0.0866], ["Al", 0.1601, 0.4221, 0.2063], ["Al", 0.7444, 0.8594, 0.0332], ["O", 0.2345, 0.7487, 0.2866], ["Sc", 0.3909, 0.4962, 0.0367], ["O", 0.2399, 0.0036, 0.0171], ["N", 0.8456, 0.6669, 0.6945], ["O", 0.9985, 0.9308, 0.8924], ["Al", 0.2821, 0.1897, 0.367], ["O", 0.5569, 0.4711, 0.3148], ["Al", 0.9538, 0.5451, 0.3479], ["O", 0.2611, 0.8489, 0.4809], ["O", 0.8293, 0.1469, 0.8804], ["O", 0.8218, 0.2206, 0.104], ["Al", 0.7535, 0.5979, 0.5833], ["Al", 0.3996, 0.4524, 0.3312], ["Al", 0.1911, 0.7713, 0.8237], ["Sc", 0.1584, 0.1837, 0.084], ["Al", 0.137, 0.1888, 0.6112], ["Al", 0.8997, 0.3505, 0.0511], ["N", 0.7454, 0.0275, 0.4838], ["O", 0.6021, 0.7907, 0.0454], ["Al", 0.2078, 0.5561, 0.6682], ["Al", 0.1215, 0.5807, 0.9903], ["Al", 0.8863, 0.9891, 0.4122], ["O", 0.6929, 0.7061, 0.4908], ["O", 0.1528, 0.1745, 0.4595], ["O", 0.8292, 0.8705, 0.3244], ["O", 0.9237, 0.1081, 0.3132], ["O", 0.2734, 0.6467, 0.7792], ["O", 0.1868, 0.2576, 0.2539], ["O", 0.7466, 0.8446, 0.8777], ["N", 0.6981, 0.2018, 0.6905], ["O", 0.599, 0.2205, 0.2325], ["O", 0.0264, 0.074, 0.0975], ["O", 0.6532, 0.3446, 0.8605], ["O", 0.0746, 0.4459, 0.3362], ["O", 0.2377, 0.2988, 0.6497], ["Sc", 0.083, 0.9029, 0.0387], ["Al", 0.9145, 0.7599, 0.2532], ["O", 0.5587, 0.7448, 0.3007], ["Sc", 0.9899, 0.0949, 0.8239], ["Sc", 0.6207, 0.7095, 0.8791], ["Sc", 0.1375, 0.8977, 0.338], ["O", 0.2827, 0.8861, 0.7639], ["O", 0.4098, 0.8932, 0.1781], ["Sc", 0.894, 0.5336, 0.8142], ["Sc", 0.1439, 0.9077, 0.6127], ["O", 0.3581, 0.2366, 0.8543], ["O", 0.178, 0.6235, 0.5336], ["O", 0.1632, 0.0635, 0.6988], ["O", 0.227, 0.4669, 0.9441], ["O", 0.0469, 0.3418, 0.1097], ["O", 0.4152, 0.1169, 0.4159], ["O", 0.7733, 0.4481, 0.0886], ["O", 0.3729, 0.1656, 0.1196], ["O", 0.2513, 0.0275, 0.2789], ["Al", 0.6406, 0.3393, 0.6082], ["Al", 0.8243, 0.3695, 0.4558], ["O", 0.8439, 0.7614, 0.0953], ["O", 0.1516, 0.5689, 0.143], ["Sc", 0.4155, 0.9421, 0.372], ["N", 0.1721, 0.7414, 0.9877], ["Al", 0.3661, 0.3554, 0.5853], ["O", 0.7409, 0.5867, 0.9326], ["Al", 0.7874, 0.2861, 0.8033], ["Al", 0.8895, 0.0888, 0.1647], ["Sc", 0.4461, 0.8851, 0.6814], ["Al", 0.2652, 0.6932, 0.4291], ["N", 0.0593, 0.4982, 0.7048], ["O", 0.6317, 0.4986, 0.5819], ["O", 0.4944, 0.2954, 0.6398], ["O", 0.3493, 0.3406, 0.4288], ["Al", 0.9762, 0.3719, 0.6477], ["Sc", 0.5995, 0.1365, 0.3939], ["O", 0.8629, 0.5217, 0.4836], ["Sc", 0.5607, 0.6152, 0.4206], ["Al", 0.2418, 0.699, 0.1399], ["O", 0.3815, 0.5903, 0.4106]]}, "structure_after_r2scan": {"lattice_angstrom": [[11.149, -0.142, -0.077], [-0.142, 11.386, -0.121], [-0.077, -0.121, 11.371]], "sites_fractional": [["Al", 0.6332, 0.4594, 0.9568], ["N", 0.5038, 0.5504, 0.9023], ["Al", 0.8445, 0.6036, 0.0644], ["O", 0.6858, 0.2994, 0.4646], ["O", 0.4572, 0.0359, 0.7678], ["O", 0.0283, 0.9487, 0.4731], ["O", 0.0456, 0.8462, 0.2052], ["Al", 0.7353, 0.1274, 0.0017], ["O", 0.8184, 0.3931, 0.6839], ["Al", 0.3344, 0.0158, 0.1418], ["O", 0.9709, 0.5698, 0.9734], ["Sc", 0.0299, 0.2677, 0.3523], ["O", 0.321, 0.4306, 0.1995], ["N", 0.0651, 0.777, 0.7079], ["Sc", 0.6679, 0.8684, 0.4113], ["O", 0.0179, 0.232, 0.7039], ["O", 0.5395, 0.3837, 0.0716], ["O", 0.9939, 0.6932, 0.391], ["O", 0.5027, 0.7296, 0.7423], ["O", 0.5044, 0.8831, 0.5168], ["O", 0.8866, 0.9971, 0.695], ["O", 0.584, 0.1497, 0.9839], ["O", 0.9531, 0.3106, 0.505], ["O", 0.1352, 0.1858, 0.9096], ["O", 0.8784, 0.6064, 0.2202], ["Al", 0.5012, 0.7711, 0.1588], ["Sc", 0.9977, 0.654, 0.5813], ["O", 0.8496, 0.3867, 0.3069], ["Al", 0.5124, 0.2274, 0.0983], ["Al", 0.4198, 0.5957, 0.7729], ["Sc", 0.8934, 0.8359, 0.7697], ["Sc", 0.2097, 0.3239, 0.8323], ["Sc", 0.6826, 0.3809, 0.2262], ["O", 0.3562, 0.4975, 0.6589], ["Sc", 0.2899, 0.0594, 0.8426], ["O", 0.8992, 0.3594, 0.8913], ["Al", 0.7715, 0.0757, 0.6283], ["Sc", 0.5308, 0.201, 0.7959], ["O", 0.5761, 0.9853, 0.3145], ["O", 0.3939, 0.6591, 0.117], ["O", 0.7774, 0.0039, 0.0868], ["Al", 0.1585, 0.4256, 0.2036], ["Al", 0.7497, 0.8585, 0.0344], ["O", 0.2436, 0.7523, 0.2913], ["Sc", 0.3911, 0.4977, 0.0385], ["O", 0.2382, 0.0037, 0.0176], ["N", 0.8408, 0.6642, 0.6996], ["O", 0.0031, 0.932, 0.8895], ["Al", 0.2837, 0.1883, 0.3682], ["O", 0.5557, 0.4734, 0.3126], ["Al", 0.9468, 0.5416, 0.3425], ["O", 0.2598, 0.8459, 0.4901], ["O", 0.8263, 0.1437, 0.8809], ["O", 0.8252, 0.2215, 0.1021], ["Al", 0.7477, 0.6016, 0.5831], ["Al", 0.3971, 0.451, 0.3326], ["Al", 0.1881, 0.7699, 0.8254], ["Sc", 0.1616, 0.1824, 0.0859], ["Al", 0.1381, 0.1865, 0.6119], ["Al", 0.9019, 0.3504, 0.0451], ["N", 0.7484, 0.0302, 0.4802], ["O", 0.6069, 0.7873, 0.0474], ["Al", 0.2049, 0.5531, 0.6681], ["Al", 0.1257, 0.581, 0.9896], ["Al", 0.8893, 0.9934, 0.4091], ["O", 0.6932, 0.7111, 0.493], ["O", 0.1536, 0.1754, 0.4608], ["O", 0.8324, 0.871, 0.3215], ["O", 0.9229, 0.1139, 0.3132], ["O", 0.2687, 0.6456, 0.7819], ["O", 0.1859, 0.2554, 0.257], ["O", 0.7481, 0.8443, 0.8799], ["N", 0.6948, 0.1955, 0.6899], ["O", 0.6007, 0.2241, 0.2304], ["O", 0.0272, 0.0711, 0.1004], ["O", 0.654, 0.3431, 0.8597], ["O", 0.0743, 0.4489, 0.3326], ["O", 0.2381, 0.3006, 0.6524], ["Sc", 0.0797, 0.9, 0.0398], ["Al", 0.9186, 0.7599, 0.2538], ["O", 0.5608, 0.746, 0.2989], ["Sc", 0.9883, 0.0941, 0.825], ["Sc", 0.6232, 0.7076, 0.8782], ["Sc", 0.1406, 0.8959, 0.3442], ["O", 0.2789, 0.885, 0.7659], ["O", 0.408, 0.8913, 0.1731], ["Sc", 0.8912, 0.5309, 0.8118], ["Sc", 0.1411, 0.9067, 0.6171], ["O", 0.3584, 0.234, 0.858], ["O", 0.1764, 0.6202, 0.5355], ["O", 0.1662, 0.0653, 0.6994], ["O", 0.2286, 0.4664, 0.9444], ["O", 0.0503, 0.3427, 0.1059], ["O", 0.4184, 0.118, 0.4173], ["O", 0.7765, 0.4466, 0.0818], ["O", 0.3706, 0.1652, 0.1232], ["O", 0.2539, 0.0255, 0.281], ["Al", 0.6454, 0.3402, 0.6134], ["Al", 0.8209, 0.3756, 0.4565], ["O", 0.856, 0.7646, 0.0893], ["O", 0.1546, 0.5715, 0.1424], ["Sc", 0.4163, 0.942, 0.3729], ["N", 0.1736, 0.7425, 0.9889], ["Al", 0.368, 0.3582, 0.5872], ["O", 0.7417, 0.5864, 0.9327], ["Al", 0.7859, 0.2798, 0.8035], ["Al", 0.8902, 0.0931, 0.1645], ["Sc", 0.4426, 0.8826, 0.6792], ["Al", 0.2624, 0.6912, 0.4317], ["N", 0.054, 0.4975, 0.7039], ["O", 0.6286, 0.4982, 0.5782], ["O", 0.495, 0.2998, 0.6455], ["O", 0.3509, 0.3401, 0.4306], ["Al", 0.9729, 0.3668, 0.6493], ["Sc", 0.6033, 0.1396, 0.3913], ["O", 0.861, 0.528, 0.4856], ["Sc", 0.5593, 0.6187, 0.4173], ["Al", 0.2442, 0.7046, 0.1423], ["O", 0.3783, 0.5893, 0.4104]]}, "run_times": ["r²SCAN and HSE06 on the channel's crystal in our DFT code (4 atoms): 11 s on 16 vCPUs (Intel Xeon).", "melt and quench of the insulator on the channel with PET-MAD, 10 runs (298 atoms): 1,165 to 2,798 s each on 16 vCPUs (AMD EPYC).", "r²SCAN relaxation of the stack in our DFT code, 10 runs (388 atoms): 379 to 977 s each on 16 vCPUs (AMD EPYC, Intel Xeon).", "melt, quench and vibrations of the glass with PET-MAD, on its energy's gradient, 6 runs (119 atoms): 4,737 to 4,885 s each on 4 vCPUs (AMD EPYC).", "r²SCAN relaxation of the glass in our DFT code, 6 runs (119 atoms): 87 to 179 s each on 16 vCPUs (AMD EPYC, Intel Xeon).", "levels of the glass in our DFT code, once with HSE06 and twice with dielectric-dependent PBE0, 6 runs (119 atoms): 239 to 469 s each on 16 vCPUs (AMD EPYC)."]}